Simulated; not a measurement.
{"material": "BaGe on 3C-SiC(001)", "family": "contacts to silicon carbide", "design": {"semiconductor": "3C-SiC", "face": "(001)", "contact": "BaGe"}, "name": "BaGe on 3C-SiC(001)", "semiconductor": "3C-SiC", "semiconductor_face": "(001)", "contact": "BaGe", "contact_structure": "relaxed from COD 2311050", "contact_space_group": "Cmcm", "spin": "none, so any magnetic order is left out", "terminating_element": null, "segregated_element": null, "method": "Periodic cells of alternating semiconductor and contact, each with two interfaces and its own orientation of the contact, which takes the strain. The learned potential PET-MAD chose each cell's endings and arrangement. Our DFT code then relaxed all but the semiconductor's middle in r²SCAN (PAW, 480 eV). A barrier joins r²SCAN's Fermi level to the bulk's HSE06 band edges through the electrostatic potential in that middle, with spin–orbit coupling in the valence edge. It and the interface energy are means of the cell's two interfaces. The interface energy is against the bulk semiconductor and the strained contact, whose strain energy is the learned potential's, at the chemical potentials given, which are in the middle of any range that is left free, and against the pure element for any added atoms. That with no reservoir has each cell at the potentials that favour it least, of those that the two crystals allow. A relaxation has settled once its forces are under 0.12 eV/Å and the next step promises under 0.03 eV, or once they are under 0.35 eV/Å and two steps have gained under 0.03 eV.", "check_against_measurements": {"summary": "This method failed its comparison with measurements on such contacts. Against 8 published barriers of cleanly laid or reacted contacts on bare 6H-SiC, it was 0.39 eV off (root mean square), and 0.18 eV too high on average. Seven more, on oxygen-covered 3C-SiC, were 0.71 eV too low. Over all 15, the difference between two contacts was 0.51 eV off, which is worse than the 0.41 eV of predicting none, and had the right sign in only 12 of 23 pairs that differ by 0.2 eV or more. Most compounds, and interface energies, are unchecked. The calculated gaps are 0.11 to 0.14 eV under the measured ones in Hara's thesis (Kyoto University). So these values are this method's, and aren't known to be a real contact's.", "properties": {}}, "notes": ["every interface is clean and at 0 K; the search lets the outer 3 to 4 Å of each crystal mix, which for a reactive metal can take up most or all of the contact, as that may be only 11 Å thick", "the search is short and can miss the lowest arrangement, and the barriers have no image lowering or band bending", "the k-mesh is shifted to leave out the zone's centre, so states at a band's very edge aren't sampled; a negative barrier means that the Fermi level lies in the band, and its size is rough", "VASP supplied the band edges' small steps from the k-mesh to the true extrema, and the spin–orbit shift"], "caution": "Some of these results are doubtful; see the notes after them.", "electron_barrier_eV": 0.2, "hole_barrier_eV": 2.02, "hse06_band_gap_eV": 2.22, "interface_energy_J_per_m2": 1.64, "interface_energy_with_no_reservoir_J_per_m2": 2.04, "values_are": "means over the cells", "cells_without_a_result": 0, "barrier_standard_error_eV": 0.28, "barrier_standard_error_is": "from the difference between a cell's two interfaces", "chemical_potentials_against_the_elements_eV": {"Si": -0.36, "C": -0.36, "Ba": -0.72, "Ge": -0.72}, "cells": [{"contact_face": "(010)", "contact_strains_percent": [3.9, -3.1], "area_angstrom2": 66.3, "formula": "C63Ba18Ge18Si71", "electron_barrier_eV": 0.11, "hole_barrier_eV": 2.11, "interface_energy_J_per_m2": 1.78, "rough_electron_barriers_at_the_semiconductors_upper_and_lower_faces_from_the_field_in_its_middle_eV": [-0.22, 0.44], "k_mesh": [4, 4, 1], "largest_force_eV_per_angstrom": 0.146, "relaxation_settled": true, "thickest_mixed_layer_angstrom": 0.3, "contact_atoms": 36, "contact_atoms_over_3.6_angstrom_from_the_semiconductors": 23, "structure_from_the_learned_potential": {"lattice_angstrom": [[3.079, 6.157, 0.0], [-9.236, 3.079, 0.0], [-2.731, 3.134, 39.833]], "species": ["Ba", "Ba", "Ba", "Ge", "Si", "Ge", "Si", "Si", "Si", "Si", "Si", "Si", "Si", "C", "C", "C", "C", "C", "C", "C", "Si", "Si", "Si", "Si", "Si", "Si", "Si", "C", "C", "C", "C", "C", "C", "C", "Si", "Si", "Si", "Si", "Si", "Si", "Si", "C", "C", "C", "C", "C", "C", "C", "Si", "Si", "Si", "Si", "Si", "Si", "Si", "C", "C", "C", "C", "C", "C", "C", "Si", "Si", "Si", "Si", "Si", "Si", "Si", "C", "C", "C", "C", "C", "C", "C", "Si", "Si", "Si", "Si", "Si", "Si", "Si", "C", "C", "C", "C", "C", "C", "C", "Si", "Si", "Si", "Si", "Si", "Si", "Si", "C", "C", "C", "C", "C", "C", "C", "Si", "Si", "Si", "Si", "Si", "Si", "Si", "C", "C", "C", "C", "C", "C", "C", "Si", "Si", "Si", "Si", "Si", "Si", "Si", "C", "C", "C", "C", "C", "C", "C", "Si", "Si", "Si", "Si", "Si", "Si", "Si", "Ge", "Ge", "Ge", "Ge", "Ba", "Ba", "Ba", "Ba", "Ba", "Ba", "Ge", "Ge", "Ge", "Ge", "Ge", "Ge", "Ba", "Ba", "Ba", "Ba", "Ba", "Ba", "Ge", "Ge", "Ge", "Ge", "Ge", "Ge", "Ba", "Ba", "Ba"], "cartesian_positions_angstrom": [[-1.565, 4.636, -13.155], [-5.781, 3.156, -12.917], [2.696, 6.071, -12.916], [-7.418, 6.042, -12.441], [-4.874, 6.257, -12.368], [-3.08, 1.54, -12.189], [-4.118, 4.723, -10.39], [1.024, 4.537, -10.386], [-4.22, 7.616, -10.377], [-8.104, 4.695, -10.377], [-1.683, 7.664, -10.315], [-1.398, 1.582, -10.315], [-1.538, 4.623, -10.091], [-7.698, 3.081, -9.42], [-4.59, 3.137, -9.353], [1.509, 6.113, -9.345], [1.457, 3.084, -9.252], [-4.532, 6.16, -9.238], [-1.558, 3.037, -9.14], [-1.523, 6.209, -9.139], [-6.152, 3.136, -8.254], [-6.164, 9.187, -8.251], [-6.157, 6.161, -8.241], [-3.106, 3.072, -8.133], [0.025, 6.173, -8.131], [-0.015, 3.061, -8.085], [-3.063, 6.183, -8.079], [-6.166, 4.636, -7.133], [-6.15, 7.685, -7.132], [-0.001, 1.482, -7.095], [-3.078, 7.763, -7.095], [-3.08, 1.545, -7.052], [0.005, 4.624, -7.054], [-3.084, 4.618, -7.053], [-7.693, 4.604, -6.006], [-4.621, 7.715, -6.005], [-4.634, 4.627, -5.992], [1.555, 4.613, -5.992], [-1.533, 1.527, -5.979], [-4.625, 1.558, -5.978], [-1.54, 4.62, -5.968], [-1.533, 3.073, -4.898], [-1.546, 6.167, -4.899], [-7.693, 6.148, -4.913], [1.543, 6.148, -4.899], [-4.623, 3.092, -4.898], [-4.622, 6.17, -4.913], [-7.697, 3.08, -4.904], [0.0, 0.0, -3.81], [0.0, 3.079, -3.81], [-6.157, 3.079, -3.81], [-6.157, 6.157, -3.81], [0.0, 6.157, -3.81], [-3.079, 3.079, -3.81], [-3.079, 6.157, -3.81], [0.0, 1.539, -2.721], [0.0, 4.618, -2.721], [-6.157, 4.618, -2.721], [-6.157, 7.696, -2.721], [-3.079, 1.539, -2.721], [-3.079, 4.618, -2.721], [-3.079, 7.696, -2.721], [-4.618, 7.696, -1.633], [-7.696, 4.618, -1.633], [-4.618, 1.539, -1.633], [-4.618, 4.618, -1.633], [1.539, 4.618, -1.633], [-1.539, 1.539, -1.633], [-1.539, 4.618, -1.633], [-7.696, 3.079, -0.544], [-7.696, 6.157, -0.544], [-4.618, 3.079, -0.544], [-4.618, 6.157, -0.544], [1.539, 6.157, -0.544], [-1.539, 3.079, -0.544], [-1.539, 6.157, -0.544], [-3.079, 6.157, 0.544], [-6.157, 3.079, 0.544], [0.0, 6.157, 0.544], [-3.079, 3.079, 0.544], [-6.157, 6.157, 0.544], [0.0, 0.0, 0.544], [0.0, 3.079, 0.544], [-3.079, 7.696, 1.633], [-6.157, 4.618, 1.633], [-3.079, 1.539, 1.633], [-3.079, 4.618, 1.633], [-6.157, 7.696, 1.633], [0.0, 1.539, 1.633], [0.0, 4.618, 1.633], [-1.539, 4.618, 2.721], [-4.618, 1.539, 2.721], [1.539, 4.618, 2.721], [-1.539, 1.539, 2.721], [-4.618, 4.618, 2.721], [-4.618, 7.696, 2.721], [-7.696, 4.618, 2.721], [-1.539, 6.157, 3.81], [-4.618, 3.079, 3.81], [1.539, 6.157, 3.81], [-1.539, 3.079, 3.81], [-4.618, 6.157, 3.81], [-7.696, 3.079, 3.81], [1.539, 3.079, 3.81], [-0.005, 3.08, 4.896], [-0.0, 6.156, 4.901], [-6.159, 6.165, 4.888], [-0.009, -0.004, 4.896], [-3.074, 3.074, 4.896], [-3.068, 6.158, 4.898], [-6.153, 3.065, 4.888], [-6.155, 4.614, 5.951], [-0.037, 1.537, 5.987], [-3.042, 4.617, 5.989], [0.012, 4.617, 6.004], [-3.094, 1.537, 6.005], [-6.165, 7.699, 6.009], [-3.068, 7.689, 6.012], [-7.706, 4.605, 7.001], [-4.605, 4.621, 7.007], [-4.616, 7.692, 7.078], [-1.58, 1.54, 7.097], [-1.502, 4.612, 7.1], [1.535, 4.61, 7.109], [-4.612, 1.539, 7.117], [-7.696, 6.103, 8.127], [-7.701, 3.089, 8.128], [-4.609, 6.139, 8.131], [-4.615, 3.123, 8.14], [-1.542, 3.078, 8.223], [1.502, 6.161, 8.224], [-1.504, 6.146, 8.237], [-6.15, 5.882, 9.161], [-6.171, 3.353, 9.162], [0.014, 0.201, 9.203], [0.038, 2.743, 9.224], [-3.097, 5.94, 9.221], [-3.114, 3.395, 9.254], [0.008, 6.144, 9.414], [-6.197, 7.557, 10.945], [-3.053, 7.837, 10.954], [0.523, 4.205, 11.092], [-3.518, 1.904, 11.123], [-5.73, 4.605, 12.146], [-0.656, 1.11, 12.218], [-2.07, 5.24, 12.297], [-4.329, 7.774, 14.614], [-3.348, 2.435, 14.85], [0.916, 3.846, 14.725], [-5.836, 4.683, 15.564], [-1.796, 5.652, 15.643], [-0.648, 0.63, 15.622], [-3.816, 5.16, 17.209], [0.321, 6.209, 17.22], [-7.862, 4.182, 17.192], [-5.351, 2.098, 18.058], [-1.208, 3.14, 18.035], [-6.335, 7.25, 18.043], [-3.782, 5.182, 20.796], [0.328, 6.213, 20.779], [-7.89, 4.158, 20.803], [-5.309, 2.122, 21.632], [-1.215, 3.133, 21.638], [-6.361, 7.214, 21.634], [-3.249, 2.66, 23.246], [0.82, 3.597, 23.25], [-4.295, 7.75, 23.207], [-1.657, 5.758, 24.005], [-0.786, 0.494, 24.034], [-5.83, 4.672, 24.076]]}, "structure_relaxed_in_r2scan": {"lattice_angstrom": [[3.079, 6.157, 0.0], [-9.236, 3.079, 0.0], [-2.947, 3.789, 39.979]], "species": ["Ba", "Ba", "Ba", "Ge", "Si", "Ge", "Si", "Si", "Si", "Si", "Si", "Si", "Si", "C", "C", "C", "C", "C", "C", "C", "Si", "Si", "Si", "Si", "Si", "Si", "Si", "C", "C", "C", "C", "C", "C", "C", "Si", "Si", "Si", "Si", "Si", "Si", "Si", "C", "C", "C", "C", "C", "C", "C", "Si", "Si", "Si", "Si", "Si", "Si", "Si", "C", "C", "C", "C", "C", "C", "C", "Si", "Si", "Si", "Si", "Si", "Si", "Si", "C", "C", "C", "C", "C", "C", "C", "Si", "Si", "Si", "Si", "Si", "Si", "Si", "C", "C", "C", "C", "C", "C", "C", "Si", "Si", "Si", "Si", "Si", "Si", "Si", "C", "C", "C", "C", "C", "C", "C", "Si", "Si", "Si", "Si", "Si", "Si", "Si", "C", "C", "C", "C", "C", "C", "C", "Si", "Si", "Si", "Si", "Si", "Si", "Si", "C", "C", "C", "C", "C", "C", "C", "Si", "Si", "Si", "Si", "Si", "Si", "Si", "Ge", "Ge", "Ge", "Ge", "Ba", "Ba", "Ba", "Ba", "Ba", "Ba", "Ge", "Ge", "Ge", "Ge", "Ge", "Ge", "Ba", "Ba", "Ba", "Ba", "Ba", "Ba", "Ge", "Ge", "Ge", "Ge", "Ge", "Ge", "Ba", "Ba", "Ba"], "cartesian_positions_angstrom": [[-0.918, 4.06, -13.089], [-5.735, 2.309, -13.339], [2.759, 5.592, -12.967], [-7.254, 5.177, -12.668], [-4.898, 5.755, -12.406], [-2.993, 1.43, -12.154], [-4.145, 4.686, -10.372], [1.14, 4.627, -10.399], [-4.272, 7.62, -10.412], [-8.067, 4.668, -10.405], [-1.681, 7.673, -10.314], [-1.356, 1.542, -10.286], [-1.594, 4.636, -10.152], [-7.706, 3.076, -9.372], [-4.576, 3.124, -9.328], [1.493, 6.137, -9.249], [1.477, 3.095, -9.292], [-4.543, 6.159, -9.245], [-1.546, 3.049, -9.149], [-1.537, 6.209, -9.138], [-6.151, 3.13, -8.245], [-6.168, 9.186, -8.216], [-6.161, 6.163, -8.25], [-3.086, 3.064, -8.137], [0.004, 6.184, -8.118], [0.0, 3.072, -8.117], [-3.071, 6.188, -8.09], [-6.164, 4.638, -7.123], [-6.153, 7.678, -7.106], [0.009, 1.501, -7.087], [-3.082, 7.759, -7.078], [-3.084, 1.552, -7.03], [-0.001, 4.624, -7.05], [-3.08, 4.619, -7.052], [-7.693, 4.612, -6.003], [-4.623, 7.709, -6.0], [-4.63, 4.627, -5.998], [1.547, 4.613, -5.993], [-1.528, 1.535, -5.98], [-4.628, 1.56, -5.975], [-1.54, 4.619, -5.97], [-1.533, 3.078, -4.889], [-1.546, 6.168, -4.893], [-7.692, 6.154, -4.902], [1.544, 6.153, -4.896], [-4.624, 3.095, -4.891], [-4.62, 6.166, -4.904], [-7.696, 3.082, -4.899], [0.0, 0.0, -3.81], [0.0, 3.079, -3.81], [-6.157, 3.079, -3.81], [-6.157, 6.157, -3.81], [0.0, 6.157, -3.81], [-3.079, 3.079, -3.81], [-3.079, 6.157, -3.81], [0.0, 1.539, -2.721], [0.0, 4.618, -2.721], [-6.157, 4.618, -2.721], [-6.157, 7.696, -2.721], [-3.079, 1.539, -2.721], [-3.079, 4.618, -2.721], [-3.079, 7.696, -2.721], [-4.618, 7.696, -1.633], [-7.696, 4.618, -1.633], [-4.618, 1.539, -1.633], [-4.618, 4.618, -1.633], [1.539, 4.618, -1.633], [-1.539, 1.539, -1.633], [-1.539, 4.618, -1.633], [-7.696, 3.079, -0.544], [-7.696, 6.157, -0.544], [-4.618, 3.079, -0.544], [-4.618, 6.157, -0.544], [1.539, 6.157, -0.544], [-1.539, 3.079, -0.544], [-1.539, 6.157, -0.544], [-3.079, 6.157, 0.544], [-6.157, 3.079, 0.544], [0.0, 6.157, 0.544], [-3.079, 3.079, 0.544], [-6.157, 6.157, 0.544], [0.0, 0.0, 0.544], [0.0, 3.079, 0.544], [-3.079, 7.696, 1.633], [-6.157, 4.618, 1.633], [-3.079, 1.539, 1.633], [-3.079, 4.618, 1.633], [-6.157, 7.696, 1.633], [0.0, 1.539, 1.633], [0.0, 4.618, 1.633], [-1.539, 4.618, 2.721], [-4.618, 1.539, 2.721], [1.539, 4.618, 2.721], [-1.539, 1.539, 2.721], [-4.618, 4.618, 2.721], [-4.618, 7.696, 2.721], [-7.696, 4.618, 2.721], [-1.539, 6.157, 3.81], [-4.618, 3.079, 3.81], [1.539, 6.157, 3.81], [-1.539, 3.079, 3.81], [-4.618, 6.157, 3.81], [-7.696, 3.079, 3.81], [1.539, 3.079, 3.81], [-0.005, 3.079, 4.897], [-0.0, 6.157, 4.902], [-6.16, 6.168, 4.89], [-0.01, -0.005, 4.9], [-3.074, 3.078, 4.898], [-3.068, 6.162, 4.9], [-6.153, 3.068, 4.89], [-6.155, 4.618, 5.946], [-0.036, 1.536, 5.984], [-3.044, 4.621, 5.984], [0.014, 4.616, 5.996], [-3.094, 1.541, 5.996], [-6.163, 7.699, 6.009], [-3.071, 7.693, 6.008], [-7.705, 4.605, 7.002], [-4.606, 4.629, 7.009], [-4.615, 7.695, 7.088], [-1.583, 1.541, 7.099], [-1.498, 4.618, 7.098], [1.532, 4.61, 7.113], [-4.612, 1.547, 7.116], [-7.698, 6.097, 8.122], [-7.7, 3.094, 8.128], [-4.61, 6.142, 8.136], [-4.614, 3.136, 8.13], [-1.54, 3.081, 8.211], [1.502, 6.162, 8.216], [-1.506, 6.153, 8.219], [-6.158, 5.898, 9.174], [-6.163, 3.344, 9.175], [0.01, 0.201, 9.216], [0.034, 2.749, 9.239], [-3.086, 5.955, 9.237], [-3.109, 3.397, 9.255], [-0.001, 6.149, 9.415], [-6.248, 7.561, 10.965], [-3.001, 7.857, 10.975], [0.478, 4.207, 11.093], [-3.466, 1.93, 11.119], [-5.807, 4.622, 12.258], [-0.661, 1.065, 12.335], [-2.018, 5.347, 12.453], [-4.362, 7.788, 14.698], [-3.369, 2.531, 14.833], [0.887, 3.82, 14.724], [-5.878, 4.706, 15.625], [-1.761, 5.728, 15.723], [-0.731, 0.612, 15.691], [-3.826, 5.215, 17.23], [0.292, 6.245, 17.283], [-7.914, 4.183, 17.217], [-5.366, 2.149, 18.112], [-1.243, 3.164, 18.084], [-6.379, 7.252, 18.084], [-3.787, 5.224, 20.82], [0.296, 6.25, 20.814], [-7.92, 4.172, 20.812], [-5.343, 2.18, 21.696], [-1.254, 3.125, 21.652], [-6.356, 7.248, 21.65], [-3.292, 2.696, 23.287], [0.796, 3.626, 23.174], [-4.301, 7.803, 23.265], [-1.662, 5.772, 24.021], [-0.853, 0.423, 24.086], [-5.837, 4.794, 24.119]]}}, {"contact_face": "(110)", "contact_strains_percent": [6.8, -5.9], "area_angstrom2": 56.9, "formula": "C54Ba12Ge11Si60", "electron_barrier_eV": 0.21, "hole_barrier_eV": 2.01, "interface_energy_J_per_m2": 1.54, "rough_electron_barriers_at_the_semiconductors_upper_and_lower_faces_from_the_field_in_its_middle_eV": [0.71, -0.28], "k_mesh": [4, 4, 1], "largest_force_eV_per_angstrom": 0.087, "relaxation_settled": true, "thickest_mixed_layer_angstrom": 0.0, "contact_atoms": 23, "contact_atoms_over_3.6_angstrom_from_the_semiconductors": 14, "structure_from_the_learned_potential": {"lattice_angstrom": [[6.157, 0.0, 0.0], [0.0, 9.236, 0.0], [1.799, -4.61, 35.483]], "species": ["Ba", "Ba", "Ba", "Ba", "Ge", "Ge", "Ge", "Si", "Si", "Si", "Si", "Si", "Si", "C", "C", "C", "C", "C", "C", "Si", "Si", "Si", "Si", "Si", "Si", "C", "C", "C", "C", "C", "C", "Si", "Si", "Si", "Si", "Si", "Si", "C", "C", "C", "C", "C", "C", "Si", "Si", "Si", "Si", "Si", "Si", "C", "C", "C", "C", "C", "C", "Si", "Si", "Si", "Si", "Si", "Si", "C", "C", "C", "C", "C", "C", "Si", "Si", "Si", "Si", "Si", "Si", "C", "C", "C", "C", "C", "C", "Si", "Si", "Si", "Si", "Si", "Si", "C", "C", "C", "C", "C", "C", "Si", "Si", "Si", "Si", "Si", "Si", "C", "C", "C", "C", "C", "C", "Si", "Si", "Si", "Si", "Si", "Si", "C", "C", "C", "C", "C", "C", "Si", "Si", "Si", "Si", "Si", "Si", "Ba", "Ba", "Ba", "Ba", "Ge", "Ge", "Ge", "Ge", "Ba", "Ba", "Ba", "Ba", "Ge", "Ge", "Ge", "Ge"], "cartesian_positions_angstrom": [[5.996, 1.551, -15.188], [5.987, 6.169, -15.01], [3.062, 3.715, -13.388], [3.063, 8.619, -13.382], [6.156, 4.599, -12.101], [6.156, 7.722, -12.1], [0.01, 1.546, -12.044], [4.39, 4.616, -10.34], [4.391, 7.709, -10.34], [1.762, 4.616, -10.336], [1.763, 7.707, -10.336], [4.395, 1.545, -10.338], [1.767, 1.544, -10.329], [4.587, 6.162, -9.277], [1.565, 6.162, -9.274], [4.586, 3.082, -9.258], [1.57, 3.082, -9.256], [4.586, 0.007, -9.259], [1.57, 0.006, -9.256], [6.155, 6.162, -8.21], [-0.001, 3.08, -8.202], [-0.0, 0.005, -8.203], [3.078, 6.161, -8.135], [3.079, 3.081, -8.124], [3.08, 0.005, -8.124], [-0.001, 7.698, -7.113], [-0.001, 4.624, -7.114], [-0.001, 1.542, -7.108], [3.078, 4.624, -7.064], [3.078, 7.698, -7.063], [3.078, 1.543, -7.058], [1.53, 7.697, -5.989], [1.529, 4.621, -5.99], [4.627, 4.621, -5.989], [4.627, 7.697, -5.989], [1.53, 1.542, -5.986], [4.627, 1.542, -5.986], [1.534, 3.081, -4.903], [1.534, 6.158, -4.903], [1.534, 0.001, -4.903], [4.622, 3.081, -4.903], [4.622, 6.158, -4.902], [4.622, 0.001, -4.903], [3.079, 0.0, -3.81], [3.079, 3.079, -3.81], [3.079, 6.157, -3.81], [6.157, 0.0, -3.81], [6.157, 3.079, -3.81], [6.157, 6.157, -3.81], [3.079, 1.539, -2.721], [3.079, 4.618, -2.721], [3.079, 7.696, -2.721], [6.157, 1.539, -2.721], [6.157, 4.618, -2.721], [6.157, 7.696, -2.721], [4.618, 7.696, -1.633], [4.618, 1.539, -1.633], [4.618, 4.618, -1.633], [1.539, 7.696, -1.633], [1.539, 1.539, -1.633], [1.539, 4.618, -1.633], [4.618, 0.0, -0.544], [4.618, 3.079, -0.544], [4.618, 6.157, -0.544], [1.539, 0.0, -0.544], [1.539, 3.079, -0.544], [1.539, 6.157, -0.544], [0.0, 6.157, 0.544], [0.0, 0.0, 0.544], [0.0, 3.079, 0.544], [3.079, 6.157, 0.544], [3.079, 0.0, 0.544], [3.079, 3.079, 0.544], [0.0, 7.696, 1.633], [0.0, 1.539, 1.633], [0.0, 4.618, 1.633], [3.079, 7.696, 1.633], [3.079, 1.539, 1.633], [3.079, 4.618, 1.633], [1.539, 4.618, 2.721], [1.539, 7.696, 2.721], [1.539, 1.539, 2.721], [4.618, 4.618, 2.721], [4.618, 7.696, 2.721], [4.618, 1.539, 2.721], [1.539, 6.157, 3.81], [1.539, 0.0, 3.81], [1.539, 3.079, 3.81], [4.618, 6.157, 3.81], [4.618, 0.0, 3.81], [4.618, 3.079, 3.81], [3.083, 3.058, 4.905], [3.084, 6.156, 4.885], [3.083, 0.017, 4.905], [6.153, 3.058, 4.905], [6.152, 6.156, 4.885], [6.153, 0.017, 4.905], [6.146, 4.602, 5.959], [3.091, 4.601, 5.959], [6.146, 7.709, 5.96], [3.092, 7.71, 5.961], [6.152, 1.537, 6.064], [3.08, 1.537, 6.064], [1.54, 4.598, 6.997], [1.54, 7.711, 6.999], [4.618, 4.612, 7.052], [4.619, 7.696, 7.054], [1.537, 1.536, 7.179], [4.616, 1.537, 7.188], [1.544, 6.154, 7.979], [4.622, 6.153, 8.109], [1.536, 3.145, 8.203], [1.537, 9.163, 8.209], [4.615, 3.126, 8.248], [4.616, 9.183, 8.252], [3.005, 6.147, 9.108], [0.088, 6.143, 9.106], [3.047, 3.459, 9.308], [0.023, 3.459, 9.31], [3.051, 8.848, 9.312], [0.023, 8.851, 9.312], [4.583, 1.548, 11.413], [4.624, 6.197, 11.692], [1.534, 3.934, 12.299], [1.534, 8.434, 12.319], [4.457, 3.84, 14.063], [4.456, 8.529, 14.068], [2.934, 1.568, 14.447], [2.908, 6.18, 14.52], [6.002, 1.565, 16.023], [5.98, 6.179, 16.025], [3.122, 3.842, 17.16], [3.122, 8.514, 17.162], [-0.061, 3.843, 18.74], [-0.06, 8.515, 18.74], [4.675, 1.562, 19.31], [4.688, 6.178, 19.259]]}, "structure_relaxed_in_r2scan": {"lattice_angstrom": [[6.157, 0.0, 0.0], [0.0, 9.236, 0.0], [1.846, -4.605, 35.639]], "species": ["Ba", "Ba", "Ba", "Ba", "Ge", "Ge", "Ge", "Si", "Si", "Si", "Si", "Si", "Si", "C", "C", "C", "C", "C", "C", "Si", "Si", "Si", "Si", "Si", "Si", "C", "C", "C", "C", "C", "C", "Si", "Si", "Si", "Si", "Si", "Si", "C", "C", "C", "C", "C", "C", "Si", "Si", "Si", "Si", "Si", "Si", "C", "C", "C", "C", "C", "C", "Si", "Si", "Si", "Si", "Si", "Si", "C", "C", "C", "C", "C", "C", "Si", "Si", "Si", "Si", "Si", "Si", "C", "C", "C", "C", "C", "C", "Si", "Si", "Si", "Si", "Si", "Si", "C", "C", "C", "C", "C", "C", "Si", "Si", "Si", "Si", "Si", "Si", "C", "C", "C", "C", "C", "C", "Si", "Si", "Si", "Si", "Si", "Si", "C", "C", "C", "C", "C", "C", "Si", "Si", "Si", "Si", "Si", "Si", "Ba", "Ba", "Ba", "Ba", "Ge", "Ge", "Ge", "Ge", "Ba", "Ba", "Ba", "Ba", "Ge", "Ge", "Ge", "Ge"], "cartesian_positions_angstrom": [[5.996, 1.549, -15.181], [6.001, 6.164, -14.995], [3.078, 3.728, -13.462], [3.078, 8.602, -13.457], [6.155, 4.486, -12.13], [6.156, 7.828, -12.129], [0.008, 1.54, -12.032], [4.42, 4.599, -10.361], [4.42, 7.716, -10.361], [1.737, 4.597, -10.362], [1.737, 7.718, -10.362], [4.41, 1.54, -10.337], [1.754, 1.54, -10.336], [4.593, 6.157, -9.299], [1.562, 6.157, -9.301], [4.587, 3.078, -9.254], [1.571, 3.077, -9.253], [4.587, 0.002, -9.254], [1.571, 0.002, -9.253], [6.157, 6.158, -8.222], [0.0, 3.076, -8.2], [0.0, 0.003, -8.2], [3.078, 6.158, -8.156], [3.079, 3.079, -8.126], [3.079, -0.0, -8.126], [0.0, 7.692, -7.113], [0.0, 4.623, -7.114], [0.0, 1.539, -7.101], [3.078, 4.626, -7.069], [3.078, 7.689, -7.068], [3.079, 1.539, -7.056], [1.53, 7.692, -5.992], [1.53, 4.622, -5.992], [4.627, 4.622, -5.993], [4.627, 7.692, -5.992], [1.531, 1.54, -5.986], [4.627, 1.54, -5.986], [1.535, 3.081, -4.906], [1.534, 6.157, -4.905], [1.535, -0.002, -4.906], [4.622, 3.081, -4.906], [4.623, 6.157, -4.905], [4.622, -0.002, -4.906], [3.079, 0.0, -3.81], [3.079, 3.079, -3.81], [3.079, 6.157, -3.81], [6.157, 0.0, -3.81], [6.157, 3.079, -3.81], [6.157, 6.157, -3.81], [3.079, 1.539, -2.721], [3.079, 4.618, -2.721], [3.079, 7.696, -2.721], [6.157, 1.539, -2.721], [6.157, 4.618, -2.721], [6.157, 7.696, -2.721], [4.618, 7.696, -1.633], [4.618, 1.539, -1.633], [4.618, 4.618, -1.633], [1.539, 7.696, -1.633], [1.539, 1.539, -1.633], [1.539, 4.618, -1.633], [4.618, 0.0, -0.544], [4.618, 3.079, -0.544], [4.618, 6.157, -0.544], [1.539, 0.0, -0.544], [1.539, 3.079, -0.544], [1.539, 6.157, -0.544], [0.0, 6.157, 0.544], [0.0, 0.0, 0.544], [0.0, 3.079, 0.544], [3.079, 6.157, 0.544], [3.079, 0.0, 0.544], [3.079, 3.079, 0.544], [0.0, 7.696, 1.633], [0.0, 1.539, 1.633], [0.0, 4.618, 1.633], [3.079, 7.696, 1.633], [3.079, 1.539, 1.633], [3.079, 4.618, 1.633], [1.539, 4.618, 2.721], [1.539, 7.696, 2.721], [1.539, 1.539, 2.721], [4.618, 4.618, 2.721], [4.618, 7.696, 2.721], [4.618, 1.539, 2.721], [1.539, 6.157, 3.81], [1.539, 0.0, 3.81], [1.539, 3.079, 3.81], [4.618, 6.157, 3.81], [4.618, 0.0, 3.81], [4.618, 3.079, 3.81], [3.082, 3.067, 4.908], [3.083, 6.157, 4.894], [3.082, 0.011, 4.908], [6.154, 3.066, 4.908], [6.153, 6.157, 4.893], [6.154, 0.012, 4.908], [6.148, 4.609, 5.964], [3.09, 4.61, 5.965], [6.148, 7.705, 5.966], [3.089, 7.704, 5.967], [6.156, 1.539, 6.037], [3.079, 1.539, 6.036], [1.54, 4.604, 7.019], [1.54, 7.71, 7.022], [4.62, 4.612, 7.071], [4.62, 7.701, 7.072], [1.538, 1.539, 7.153], [4.616, 1.54, 7.156], [1.54, 6.156, 8.02], [4.624, 6.157, 8.137], [1.537, 3.134, 8.194], [1.537, 9.18, 8.198], [4.616, 3.115, 8.225], [4.616, 9.2, 8.225], [3.003, 6.15, 9.155], [0.087, 6.143, 9.168], [3.057, 3.33, 9.325], [0.016, 3.324, 9.331], [3.06, 8.987, 9.327], [0.013, 9.0, 9.332], [4.582, 1.553, 11.599], [4.592, 6.186, 11.72], [1.523, 3.918, 12.278], [1.521, 8.433, 12.285], [4.396, 3.854, 14.122], [4.395, 8.502, 14.126], [2.87, 1.56, 14.564], [2.876, 6.177, 14.607], [5.999, 1.561, 16.117], [5.988, 6.176, 16.125], [3.108, 3.849, 17.274], [3.107, 8.506, 17.275], [-0.05, 3.85, 18.808], [-0.051, 8.506, 18.807], [4.724, 1.56, 19.43], [4.722, 6.176, 19.391]]}}, {"contact_face": "(110)", "contact_strains_percent": [-5.1, -5.9], "area_angstrom2": 75.8, "formula": "C88Ba18Ge16Si96", "electron_barrier_eV": 0.28, "hole_barrier_eV": 1.94, "interface_energy_J_per_m2": 1.61, "rough_electron_barriers_at_the_semiconductors_upper_and_lower_faces_from_the_field_in_its_middle_eV": [0.86, -0.3], "k_mesh": [4, 2, 1], "largest_force_eV_per_angstrom": 0.089, "relaxation_settled": true, "thickest_mixed_layer_angstrom": 0.0, "contact_atoms": 34, "contact_atoms_over_3.6_angstrom_from_the_semiconductors": 21, "structure_from_the_learned_potential": {"lattice_angstrom": [[6.157, 0.0, 0.0], [0.0, 12.314, 0.0], [-1.112, -6.317, 40.23]], "species": ["Ba", "Ba", "Ba", "Ba", "Ba", "Ba", "Ge", "Ge", "Ge", "Ge", "Si", "Si", "Si", "Si", "Si", "Si", "Si", "Si", "C", "C", "C", "C", "C", "C", "C", "C", "Si", "Si", "Si", "Si", "Si", "Si", "Si", "Si", "C", "C", "C", "C", "C", "C", "C", "C", "Si", "Si", "Si", "Si", "Si", "Si", "Si", "Si", "C", "C", "C", "C", "C", "C", "C", "C", "Si", "Si", "Si", "Si", "Si", "Si", "Si", "Si", "C", "C", "C", "C", "C", "C", "C", "C", "Si", "Si", "Si", "Si", "Si", "Si", "Si", "Si", "C", "C", "C", "C", "C", "C", "C", "C", "Si", "Si", "Si", "Si", "Si", "Si", "Si", "Si", "C", "C", "C", "C", "C", "C", "C", "C", "Si", "Si", "Si", "Si", "Si", "Si", "Si", "Si", "C", "C", "C", "C", "C", "C", "C", "C", "Si", "Si", "Si", "Si", "Si", "Si", "Si", "Si", "C", "C", "C", "C", "C", "C", "C", "C", "Si", "Si", "Si", "Si", "Si", "Si", "Si", "Si", "C", "C", "C", "C", "C", "C", "C", "C", "Si", "Si", "Si", "Si", "Si", "Si", "Si", "Si", "C", "C", "C", "C", "C", "C", "C", "C", "Si", "Si", "Si", "Si", "Si", "Si", "Si", "Si", "C", "C", "C", "C", "C", "C", "C", "C", "Si", "Si", "Si", "Si", "Si", "Si", "Si", "Si", "Ba", "Ba", "Ba", "Ba", "Ba", "Ba", "Ge", "Ge", "Ge", "Ge", "Ge", "Ge", "Ba", "Ba", "Ba", "Ba", "Ba", "Ba", "Ge", "Ge", "Ge", "Ge", "Ge", "Ge"], "cartesian_positions_angstrom": [[4.519, 6.296, -17.384], [4.512, 2.155, -17.32], [4.504, 10.471, -17.213], [1.539, 12.47, -15.644], [1.541, 8.245, -15.517], [1.558, 4.318, -15.422], [4.612, 0.256, -14.317], [4.616, 8.977, -14.28], [4.624, 2.906, -14.249], [4.62, 6.349, -14.231], [0.224, 0.025, -12.53], [2.849, 0.025, -12.531], [2.843, 9.224, -12.52], [0.231, 9.224, -12.517], [0.231, 3.073, -12.501], [2.851, 3.073, -12.504], [2.861, 6.178, -12.502], [0.221, 6.177, -12.499], [3.053, 10.783, -11.478], [0.02, 10.784, -11.477], [0.03, 1.543, -11.433], [0.028, 4.625, -11.447], [3.051, 4.624, -11.448], [3.045, 1.543, -11.433], [0.033, 7.704, -11.421], [3.043, 7.705, -11.421], [4.616, 10.781, -10.398], [4.616, 1.543, -10.378], [4.618, 4.625, -10.383], [4.617, 7.703, -10.373], [1.538, 10.782, -10.328], [1.538, 1.543, -10.299], [1.54, 4.625, -10.308], [1.539, 7.702, -10.291], [4.617, 12.314, -9.296], [4.617, 9.248, -9.294], [4.617, 3.085, -9.291], [4.617, 6.161, -9.286], [1.539, 12.312, -9.246], [1.538, 9.252, -9.245], [1.539, 3.085, -9.24], [1.539, 6.159, -9.235], [6.146, 12.315, -8.17], [3.088, 12.314, -8.169], [6.147, 9.246, -8.169], [3.088, 9.245, -8.169], [3.089, 3.083, -8.166], [6.147, 3.083, -8.167], [3.088, 6.159, -8.164], [6.147, 6.16, -8.164], [6.151, 1.541, -7.085], [6.15, 7.703, -7.085], [3.084, 1.541, -7.086], [3.085, 7.702, -7.086], [3.084, 10.78, -7.081], [6.15, 10.78, -7.081], [3.085, 4.62, -7.08], [6.15, 4.62, -7.081], [1.539, 1.54, -5.994], [1.539, 7.7, -5.994], [1.539, 10.778, -5.992], [1.539, 4.62, -5.992], [4.617, 1.54, -5.986], [4.618, 7.7, -5.986], [4.618, 10.778, -5.984], [4.618, 4.619, -5.983], [1.539, 0.002, -4.904], [1.539, 3.08, -4.905], [1.539, 6.159, -4.905], [1.539, 9.237, -4.905], [4.618, 0.002, -4.899], [4.618, 3.079, -4.9], [4.618, 6.16, -4.9], [4.618, 9.238, -4.899], [3.079, 9.236, -3.81], [3.079, 0.0, -3.81], [3.079, 3.079, -3.81], [3.079, 6.157, -3.81], [6.157, 9.236, -3.81], [6.157, 0.0, -3.81], [6.157, 3.079, -3.81], [0.0, 6.157, -3.81], [3.079, 10.775, -2.721], [3.079, 1.539, -2.721], [3.079, 4.618, -2.721], [3.079, 7.696, -2.721], [6.157, 10.775, -2.721], [6.157, 1.539, -2.721], [6.157, 4.618, -2.721], [0.0, 7.696, -2.721], [4.618, 7.696, -1.633], [4.618, 10.775, -1.633], [4.618, 1.539, -1.633], [4.618, 4.618, -1.633], [1.539, 7.696, -1.633], [1.539, 10.775, -1.633], [1.539, 1.539, -1.633], [1.539, 4.618, -1.633], [4.618, 9.236, -0.544], [4.618, 0.0, -0.544], [4.618, 3.079, -0.544], [4.618, 6.157, -0.544], [1.539, 9.236, -0.544], [1.539, 0.0, -0.544], [1.539, 3.079, -0.544], [1.539, 6.157, -0.544], [0.0, 6.157, 0.544], [0.0, 9.236, 0.544], [0.0, 0.0, 0.544], [0.0, 3.079, 0.544], [3.079, 6.157, 0.544], [3.079, 9.236, 0.544], [3.079, 0.0, 0.544], [3.079, 3.079, 0.544], [0.0, 7.696, 1.633], [0.0, 10.775, 1.633], [0.0, 1.539, 1.633], [0.0, 4.618, 1.633], [3.079, 7.696, 1.633], [3.079, 10.775, 1.633], [3.079, 1.539, 1.633], [3.079, 4.618, 1.633], [1.539, 4.618, 2.721], [1.539, 7.696, 2.721], [1.539, 10.775, 2.721], [1.539, 1.539, 2.721], [4.618, 4.618, 2.721], [4.618, 7.696, 2.721], [4.618, 10.775, 2.721], [4.618, 1.539, 2.721], [1.539, 6.157, 3.81], [1.539, 9.236, 3.81], [1.539, 0.0, 3.81], [1.539, 3.079, 3.81], [4.618, 6.157, 3.81], [4.618, 9.236, 3.81], [4.618, 0.0, 3.81], [4.618, 3.079, 3.81], [3.079, 3.075, 4.9], [3.079, 6.155, 4.905], [3.079, 9.236, 4.9], [3.079, -0.001, 4.903], [6.157, 3.072, 4.894], [6.158, 6.155, 4.899], [6.157, 9.238, 4.894], [0.0, -0.002, 4.898], [6.157, 4.606, 5.982], [6.157, 7.704, 5.981], [6.157, 10.774, 5.988], [6.157, 1.537, 5.988], [3.079, 7.7, 5.996], [3.079, 10.771, 5.995], [3.079, 4.609, 5.996], [3.078, 1.54, 5.997], [1.53, 4.6, 7.078], [1.53, 7.705, 7.077], [4.628, 4.601, 7.079], [4.629, 7.705, 7.078], [4.624, 10.769, 7.084], [1.534, 10.77, 7.083], [1.533, 1.538, 7.085], [4.624, 1.538, 7.085], [1.52, 6.152, 8.14], [4.64, 6.152, 8.143], [4.623, 12.31, 8.169], [1.534, 12.31, 8.169], [1.529, 9.239, 8.191], [4.632, 9.238, 8.192], [1.529, 3.068, 8.194], [4.631, 3.068, 8.194], [3.078, 6.15, 9.167], [3.078, 12.308, 9.239], [3.08, 9.247, 9.261], [6.157, 12.308, 9.261], [3.08, 3.058, 9.266], [0.003, 6.15, 9.26], [6.16, 9.235, 9.314], [6.159, 3.069, 9.316], [3.076, 7.678, 10.242], [3.075, 4.627, 10.248], [3.077, 10.778, 10.346], [3.078, 1.523, 10.348], [6.156, 10.78, 10.381], [-0.0, 1.522, 10.382], [0.004, 7.686, 10.392], [0.003, 4.618, 10.394], [4.534, 7.38, 11.355], [4.534, 4.923, 11.365], [1.628, 7.39, 11.371], [1.625, 4.914, 11.381], [4.59, 1.274, 11.452], [1.568, 11.01, 11.458], [1.568, 1.286, 11.456], [4.588, 11.019, 11.457], [6.129, 3.681, 13.614], [6.127, 8.588, 13.622], [-0.0, 12.303, 13.865], [3.11, 6.146, 14.287], [3.074, 2.128, 14.55], [3.072, 10.177, 14.569], [6.135, 6.14, 16.157], [6.036, 10.268, 16.421], [6.033, 2.027, 16.428], [4.591, 4.151, 16.745], [4.595, 8.136, 16.744], [4.491, 12.308, 16.851], [1.57, 4.121, 18.279], [1.568, 8.161, 18.273], [1.526, 12.309, 18.383], [4.803, 6.138, 19.535], [4.779, 10.216, 19.556], [4.779, 2.081, 19.588], [1.66, 6.131, 21.054], [1.67, 10.221, 21.07], [1.673, 2.075, 21.106], [0.251, 4.091, 21.809], [0.264, 8.199, 21.78], [0.269, 12.288, 21.768]]}, "structure_relaxed_in_r2scan": {"lattice_angstrom": [[6.157, 0.0, 0.0], [0.0, 12.314, 0.0], [-1.124, -6.445, 40.363]], "species": ["Ba", "Ba", "Ba", "Ba", "Ba", "Ba", "Ge", "Ge", "Ge", "Ge", "Si", "Si", "Si", "Si", "Si", "Si", "Si", "Si", "C", "C", "C", "C", "C", "C", "C", "C", "Si", "Si", "Si", "Si", "Si", "Si", "Si", "Si", "C", "C", "C", "C", "C", "C", "C", "C", "Si", "Si", "Si", "Si", "Si", "Si", "Si", "Si", "C", "C", "C", "C", "C", "C", "C", "C", "Si", "Si", "Si", "Si", "Si", "Si", "Si", "Si", "C", "C", "C", "C", "C", "C", "C", "C", "Si", "Si", "Si", "Si", "Si", "Si", "Si", "Si", "C", "C", "C", "C", "C", "C", "C", "C", "Si", "Si", "Si", "Si", "Si", "Si", "Si", "Si", "C", "C", "C", "C", "C", "C", "C", "C", "Si", "Si", "Si", "Si", "Si", "Si", "Si", "Si", "C", "C", "C", "C", "C", "C", "C", "C", "Si", "Si", "Si", "Si", "Si", "Si", "Si", "Si", "C", "C", "C", "C", "C", "C", "C", "C", "Si", "Si", "Si", "Si", "Si", "Si", "Si", "Si", "C", "C", "C", "C", "C", "C", "C", "C", "Si", "Si", "Si", "Si", "Si", "Si", "Si", "Si", "C", "C", "C", "C", "C", "C", "C", "C", "Si", "Si", "Si", "Si", "Si", "Si", "Si", "Si", "C", "C", "C", "C", "C", "C", "C", "C", "Si", "Si", "Si", "Si", "Si", "Si", "Si", "Si", "Ba", "Ba", "Ba", "Ba", "Ba", "Ba", "Ge", "Ge", "Ge", "Ge", "Ge", "Ge", "Ba", "Ba", "Ba", "Ba", "Ba", "Ba", "Ge", "Ge", "Ge", "Ge", "Ge", "Ge"], "cartesian_positions_angstrom": [[4.553, 6.477, -17.432], [4.557, 2.281, -17.416], [4.503, 10.598, -17.249], [1.556, 12.629, -15.768], [1.555, 8.443, -15.721], [1.591, 4.418, -15.56], [4.619, 0.267, -14.296], [4.619, 8.944, -14.286], [4.621, 2.898, -14.274], [4.617, 6.307, -14.253], [0.204, 0.016, -12.544], [2.872, 0.015, -12.544], [2.873, 9.204, -12.541], [0.204, 9.203, -12.541], [0.207, 3.069, -12.528], [2.874, 3.069, -12.526], [2.873, 6.159, -12.522], [0.205, 6.158, -12.524], [3.056, 10.769, -11.488], [0.022, 10.769, -11.488], [0.033, 1.537, -11.44], [0.025, 4.612, -11.447], [3.053, 4.613, -11.445], [3.045, 1.536, -11.44], [0.033, 7.687, -11.43], [3.044, 7.688, -11.429], [4.617, 10.77, -10.408], [4.618, 1.536, -10.387], [4.618, 4.614, -10.382], [4.617, 7.69, -10.38], [1.538, 10.77, -10.341], [1.539, 1.536, -10.309], [1.539, 4.613, -10.313], [1.538, 7.69, -10.302], [4.618, 12.305, -9.3], [4.617, 9.238, -9.297], [4.618, 3.074, -9.288], [4.618, 6.152, -9.284], [1.539, 12.302, -9.253], [1.539, 9.24, -9.251], [1.539, 3.075, -9.24], [1.539, 6.15, -9.237], [6.147, 12.306, -8.176], [3.088, 12.306, -8.176], [6.147, 9.238, -8.174], [3.088, 9.238, -8.174], [3.088, 3.076, -8.168], [6.147, 3.076, -8.168], [3.088, 6.152, -8.167], [6.147, 6.152, -8.166], [6.151, 1.533, -7.09], [6.151, 7.697, -7.09], [3.084, 1.533, -7.091], [3.084, 7.697, -7.09], [3.085, 10.773, -7.087], [6.15, 10.773, -7.087], [3.085, 4.614, -7.083], [6.15, 4.614, -7.083], [1.539, 1.536, -5.996], [1.539, 7.697, -5.996], [1.539, 10.774, -5.994], [1.539, 4.616, -5.992], [4.618, 1.535, -5.988], [4.618, 7.696, -5.988], [4.618, 10.774, -5.985], [4.618, 4.615, -5.984], [1.539, -0.001, -4.909], [1.539, 3.076, -4.909], [1.539, 6.157, -4.91], [1.539, 9.235, -4.909], [4.618, -0.001, -4.904], [4.618, 3.076, -4.904], [4.618, 6.157, -4.905], [4.618, 9.234, -4.904], [3.079, 9.236, -3.81], [3.079, 0.0, -3.81], [3.079, 3.079, -3.81], [3.079, 6.157, -3.81], [6.157, 9.236, -3.81], [6.157, 0.0, -3.81], [6.157, 3.079, -3.81], [0.0, 6.157, -3.81], [3.079, 10.775, -2.721], [3.079, 1.539, -2.721], [3.079, 4.618, -2.721], [3.079, 7.696, -2.721], [6.157, 10.775, -2.721], [6.157, 1.539, -2.721], [6.157, 4.618, -2.721], [0.0, 7.696, -2.721], [4.618, 7.696, -1.633], [4.618, 10.775, -1.633], [4.618, 1.539, -1.633], [4.618, 4.618, -1.633], [1.539, 7.696, -1.633], [1.539, 10.775, -1.633], [1.539, 1.539, -1.633], [1.539, 4.618, -1.633], [4.618, 9.236, -0.544], [4.618, 0.0, -0.544], [4.618, 3.079, -0.544], [4.618, 6.157, -0.544], [1.539, 9.236, -0.544], [1.539, 0.0, -0.544], [1.539, 3.079, -0.544], [1.539, 6.157, -0.544], [0.0, 6.157, 0.544], [0.0, 9.236, 0.544], [0.0, 0.0, 0.544], [0.0, 3.079, 0.544], [3.079, 6.157, 0.544], [3.079, 9.236, 0.544], [3.079, 0.0, 0.544], [3.079, 3.079, 0.544], [0.0, 7.696, 1.633], [0.0, 10.775, 1.633], [0.0, 1.539, 1.633], [0.0, 4.618, 1.633], [3.079, 7.696, 1.633], [3.079, 10.775, 1.633], [3.079, 1.539, 1.633], [3.079, 4.618, 1.633], [1.539, 4.618, 2.721], [1.539, 7.696, 2.721], [1.539, 10.775, 2.721], [1.539, 1.539, 2.721], [4.618, 4.618, 2.721], [4.618, 7.696, 2.721], [4.618, 10.775, 2.721], [4.618, 1.539, 2.721], [1.539, 6.157, 3.81], [1.539, 9.236, 3.81], [1.539, 0.0, 3.81], [1.539, 3.079, 3.81], [4.618, 6.157, 3.81], [4.618, 9.236, 3.81], [4.618, 0.0, 3.81], [4.618, 3.079, 3.81], [3.079, 3.077, 4.907], [3.079, 6.157, 4.911], [3.079, 9.237, 4.907], [3.079, -0.0, 4.911], [6.157, 3.074, 4.9], [6.157, 6.157, 4.904], [6.157, 9.24, 4.9], [0.0, -0.0, 4.905], [6.158, 4.608, 5.978], [6.158, 7.705, 5.978], [6.158, 10.775, 5.987], [6.158, 1.539, 5.986], [3.079, 7.701, 5.996], [3.079, 10.771, 5.996], [3.079, 4.613, 5.996], [3.079, 1.542, 5.995], [1.527, 4.605, 7.082], [1.528, 7.709, 7.083], [4.631, 4.605, 7.082], [4.631, 7.708, 7.083], [4.625, 10.773, 7.091], [1.534, 10.774, 7.091], [1.534, 1.539, 7.091], [4.624, 1.539, 7.091], [1.512, 6.156, 8.138], [4.646, 6.156, 8.14], [4.623, 12.313, 8.169], [1.536, 12.313, 8.169], [1.528, 9.241, 8.189], [4.631, 9.24, 8.189], [1.528, 3.072, 8.187], [4.631, 3.072, 8.187], [3.078, 6.156, 9.158], [3.08, 12.313, 9.256], [3.08, 9.248, 9.266], [6.158, 12.313, 9.276], [3.08, 3.064, 9.263], [0.002, 6.156, 9.287], [6.158, 9.242, 9.321], [6.158, 3.07, 9.319], [3.077, 7.667, 10.242], [3.078, 4.644, 10.24], [3.08, 10.78, 10.348], [3.08, 1.533, 10.347], [6.158, 10.793, 10.392], [0.001, 1.52, 10.39], [0.004, 7.692, 10.415], [0.004, 4.619, 10.414], [4.526, 7.445, 11.392], [4.526, 4.862, 11.39], [1.634, 7.454, 11.406], [1.635, 4.852, 11.403], [4.588, 1.387, 11.479], [1.572, 10.931, 11.482], [1.572, 1.384, 11.48], [4.588, 10.927, 11.481], [6.13, 3.801, 13.679], [6.13, 8.52, 13.673], [-0.012, 12.316, 13.847], [3.126, 6.155, 14.24], [3.086, 2.112, 14.534], [3.086, 10.198, 14.536], [6.109, 6.154, 16.223], [6.02, 10.281, 16.458], [6.013, 2.031, 16.465], [4.592, 4.146, 16.804], [4.597, 8.163, 16.798], [4.5, 12.313, 16.888], [1.581, 4.109, 18.322], [1.585, 8.194, 18.319], [1.552, 12.318, 18.412], [4.736, 6.15, 19.554], [4.745, 10.234, 19.606], [4.723, 2.077, 19.624], [1.606, 6.139, 21.151], [1.658, 10.248, 21.171], [1.613, 2.081, 21.201], [0.204, 4.108, 21.841], [0.265, 8.22, 21.814], [0.267, 12.292, 21.828]]}}], "notes_on_the_results": {"notes": ["at electron barriers under 0.02 eV the Fermi level is inside r²SCAN's own conduction band, whose electrons may hold the barrier up", "the search could add or remove atoms at the chemical potentials given, as if from a reservoir, and the interface energy includes what that gained; had the two crystals been their only source, with pure elements left over, the same cells would give 2.04 J/m², or less if those elements reacted in turn"]}, "run_times": ["structure search with the learned potential PET-MAD, 3 runs (137 to 218 atoms): 585 to 994 s each on 16 vCPUs (AMD EPYC).", "r²SCAN relaxation in our DFT code, 3 runs (137 to 218 atoms): 139 to 735 s each on 16 vCPUs (Intel Xeon).", "r²SCAN single point in our DFT code (170 atoms): 792 s on 16 vCPUs (Intel Xeon).", "r²SCAN single point in our DFT code, 2 runs (137 to 218 atoms): 175 to 188 s each on 16 vCPUs (Intel Xeon)."]}